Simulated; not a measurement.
{"formula": "VNiPd14", "space_group": "P4/mmm", "property": "electric field gradients and quadrupole couplings", "method": {"name": "r²SCAN", "program": "our DFT code", "known_error": "In our tests on 74 crystals, none a known magnet or with a U, 83 quadrupole couplings lay typically 10% from the measured ones, but small ones can be far off, and in four salts with nearly degenerate d orbitals Fe's Mössbauer splittings were mostly 1.6 to 3 times too large."}, "notes": ["The gradients are for atoms at rest. Vzz is the tensor's principal value of largest size. A coupling is the size of eQVzz/h, for the isotope's tabulated quadrupole moment Q (Stone, IAEA, INDC(NDS)-0833, 2021). A site's number counts its element's sites in the structure's order.", "The gradient at Ni is less sure than the known error says. In our repeats of gradients over 0.3 × 10²¹ V/m² that passed our other checks, our DFT code's and VASP's sizes differed by over a quarter at 17 of 48 sites of Ni and 12 of 44 of Ir, against 4% of all others.", "The gradients are those of the magnetic state, whose order, uneven filling of the orbitals or slight distortion can give a site a gradient or an asymmetry that the structure's symmetry forbids. Where it makes a site's atoms differ, the largest is given. An NQR line leaves out the hyperfine field of that order, which would split it.", "The remaining notes are on the crystal's structure and ground state.", "r²SCAN can give a metal moments that are too large, or that the real one lacks, and can choose the wrong order."], "caution": "Some of these results are doubtful; see the notes after them.", "values": {"sites": {"V": {"Vzz_1e21_V_per_m2": -1.59, "asymmetry": 0.0, "Vzz_axis": "along c", "isotope": "51V", "quadrupole_coupling_size_MHz": 2.0, "highest_NQR_line_MHz": 0.429}, "Ni": {"Vzz_1e21_V_per_m2": 8.06, "asymmetry": 0.0, "isotope": "61Ni", "quadrupole_coupling_size_MHz": 31.6, "highest_NQR_line_MHz": 15.8}, "Pd1": {"Vzz_1e21_V_per_m2": -2.33, "asymmetry": 0.0, "isotope": "105Pd", "quadrupole_coupling_size_MHz": 37.2, "highest_NQR_line_MHz": 11.2}, "Pd2": {"Vzz_1e21_V_per_m2": -2.53, "asymmetry": 0.0, "isotope": "105Pd", "quadrupole_coupling_size_MHz": 40.4, "highest_NQR_line_MHz": 12.1}, "Pd3": {"Vzz_1e21_V_per_m2": 0.19, "asymmetry": 0.95, "isotope": "105Pd", "quadrupole_coupling_size_MHz": 3.01, "highest_NQR_line_MHz": 0.802}, "Pd4": {"Vzz_1e21_V_per_m2": 5.19, "asymmetry": 0.24, "isotope": "105Pd", "quadrupole_coupling_size_MHz": 82.9, "highest_NQR_line_MHz": 24.6}, "Pd5": {"Vzz_1e21_V_per_m2": 2.81, "asymmetry": 0.3, "isotope": "105Pd", "quadrupole_coupling_size_MHz": 44.9, "highest_NQR_line_MHz": 13.2}}}, "structure": {"cell": {"a": 5.493, "c": 7.742}, "sites": [["V", "1a", 0, 0, 0], ["Ni", "1c", 0.5, 0.5, 0], ["Pd", "1b", 0, 0, 0.5], ["Pd", "1d", 0.5, 0.5, 0.5], ["Pd", "2e", 0, 0.5, 0.5], ["Pd", "2f", 0, 0.5, 0], ["Pd", "8r", 0.2495, 0.2495, 0.241]], "relaxed_in": "r²SCAN", "starting_structure": "a calculated one from the Alexandria database"}, "ground_state": {"method": "r²SCAN", "program": "our DFT code", "energy_above_hull_meV_per_atom": 21, "magnetic_order": "ferrimagnetic"}, "notes_on_the_results": {"notes": ["By Löwdin's projections, V's d orbitals hold 3.63 electrons, and dxy + dx²−y² − (dxz + dyz)/2 − dz² is −0.08, with z along the axis of Vzz. These counts move charge from anions to cations, so they compare only between sites with like neighbours, and to about 0.03 electron. A positive imbalance makes Vzz more positive, but uneven p orbitals, which aren't counted, often outweigh it.", "The gradient at Pd1, Pd2, Pd3, Pd4 and Pd5 is what is left of large parts that cancel. In our repeats of gradients over 0.3 × 10²¹ V/m² that passed our other checks, our DFT code's and VASP's sizes differed by over a quarter at 3 of 36 sites of Pd and 12 of 55 of Pt.", "At Ni, Pd1, Pd2, Pd3, Pd4 and Pd5, a coarser mesh of k-points may change the gradient by up to a quarter, or by 0.04 × 10²¹ V/m² where it is small.", "Where the asymmetry is near 1, Vzz's sign and axis say little."]}, "run_times": {"this_property": ["Our DFT code, r²SCAN single point with electric field gradients, 2 runs (16 atoms, spin-polarised): 2.1 min (392 k-points) and 2.2 min (768 k-points) on 16 vCPUs (Intel Xeon).", "Our DFT code, r²SCAN single point (16 atoms, 864 k-points, spin-polarised): 1.7 min on 16 vCPUs (AMD EPYC).", "Together these used 97 vCPU-minutes."]}}